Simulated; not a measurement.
{"formula": "Li3MnSiO4(CO3)", "space_group": "P2_1/m", "property": "magnetic ground state among collinear orders", "method": {"name": "r²SCAN+U (U = 1.7 eV on Mn)", "program": "dft", "known_error": "On oxides and halides with a U in our tests, it told rightly whether a magnet has a net moment or is an antiferromagnet in 158 of 184, missed measured ordered moments by 0.3 μB on average, and gave an order to 10 of 11 that really have none. Its competing phases and elements may have used any of our builds. Put on one zero, their energies agreed within 0.13 meV per atom in nine of ten, but about one magnetic run in fifty ended in another state."}, "notes": ["The moments are spins alone, and a site's is that within a sphere whose radius is about 0.4 of its atom's shortest bond.", "A label such as O3 counts that element's sites, in the structure's order.", "In our tests on oxides, the gap in r²SCAN with a U missed measured ones by 0.5 eV on average, and was about as often too wide as too narrow."], "caution": "Some of these results are doubtful; see the notes after them.", "structure": {"cell": {"a": 4.966, "b": 6.214, "c": 8.452, "beta": 93.94}, "sites": [["Li", "2e", 0.2257, 0.25, 0.1169], ["Li", "4f", 0.2565, 0.5287, 0.7216], ["Mn", "2e", 0.8085, 0.25, 0.6691], ["Si", "2e", 0.2827, 0.25, 0.4228], ["C", "2e", 0.7139, 0.25, 0.9676], ["O", "2e", 0.1735, 0.25, 0.5986], ["O", "2e", 0.5465, 0.25, 0.8413], ["O", "2e", 0.6102, 0.25, 0.439], ["O", "2e", 0.6195, 0.25, 0.1052], ["O", "2e", 0.9649, 0.25, 0.9474], ["O", "4f", 0.166, 0.0522, 0.3094]], "relaxed_in": "r²SCAN+U (U = 1.7 eV on Mn)", "starting_structure": "a calculated one from the Materials Project"}, "values": {"magnetic_order": "antiferromagnetic", "kind_of_order_is_decided_in_this_method": true, "net_moment_μB_per_formula_unit": 0.0, "site_moments_μB": {"Mn": [3.32, -3.32], "O3": [0.05, -0.05]}, "list_of_orders": [{"order": "the ground state's order (spins opposed in half of the Mn–Mn pairs at 4.71 Å, all at 4.97 Å and half at 6.56 Å)", "energy_meV_per_magnetic_atom": -2.5}, {"order": "spins opposed in half of the Mn–Mn pairs at 4.71 Å, none at 4.97 Å and half at 6.56 Å", "energy_meV_per_magnetic_atom": -1.9}, {"order": "spins opposed in none of the Mn–Mn pairs at 4.71 Å, all at 4.97 Å and none at 6.56 Å", "energy_meV_per_magnetic_atom": -1.8}, {"order": "spins opposed in all of the Mn–Mn pairs at 4.71 Å, none at 4.97 Å and all at 6.56 Å", "energy_meV_per_magnetic_atom": -1.7}, {"order": "parallel spins", "energy_meV_per_magnetic_atom": 0}]}, "ground_state": {"method": "r²SCAN+U", "program": "dft", "energy_above_hull_meV_per_atom": 42}, "notes_on_the_results": {"notes": ["By their coarse meshes of k-points, the list's energies can be several meV off.", "Spins are opposed in half of the Mn–Mn pairs at 4.71 Å and in all at 4.97 Å. The spins form alternating (110) layers, 3.9 Å apart.", "This is the lowest state found from ten collinear starts. The list's distances and energies, per Mn, are from rougher runs with fewer k-points, on the structure relaxed from parallel spins. With the full k-points, and relaxed only where that promised a gain, this state lies 2.4 meV per Mn below parallel spins. Relaxing this order promised next to no gain, so its structure is the one to which the parallel start relaxed. The list leaves out further states, from −1.6 up.", "The electrons with a U may settle in several states, and this is the lowest that a search found in this cell."]}}